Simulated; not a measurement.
{"formula": "C7H7Cl2NO2S", "space_group": "P-1", "property": "relaxed structure and formation energy", "method": {"name": "r²SCAN+rVV10", "program": "dft", "known_error": "On molecular and organic crystals with hydrogen in our tests, none with a Hubbard U, it put 14 formation energies 0.1 eV per atom below their measured enthalpies, and made volumes 5% too small, on average. Its competing phases and elements may have used any of our builds. Put on one zero, their energies agreed within 0.13 meV per atom in nine of ten, but about one magnetic run in fifty ended in another state."}, "notes": ["The hull is built from a list of measured and predicted phases of these elements, in the same method. Most of those were relaxed by a learned potential and then loosely by DFT, which in a few left the potential's cell as it was.", "The formation energy leaves out zero-point energy, which matters with so much hydrogen, and in our tests those of compounds rich in N–H bonds lay 0.06 to 0.19 eV per atom below their measured enthalpies.", "The cohesive energy is relative to free atoms, and not to free molecules.", "An organic compound can lie far above the hull and still keep, since its bonds change only over high barriers.", "The groups are judged by their atoms' distances, and leave out bonds to metals.", "A label such as C1 counts that element's sites, in the structure's order.", "The formation energy is relative to graphite, H₂ molecules, O₂ molecules, N₂ molecules, orthorhombic S₈ and Cl₂ molecules.", "Our list of phases has no other structure of this formula, so none was compared.", "In a crystal of molecules, the gap in r²SCAN+rVV10 was typically 35 to 45% narrower than by G₀W₀ in our tests."], "values": {"formation_energy_eV_per_atom": -0.268, "energy_above_hull_meV_per_atom": 289, "cohesive_energy_eV_per_atom": 4.59, "band_gap_eV": 3.69, "gap_is_direct": false, "least_direct_gap_eV": 3.74, "density_g_per_cm3": 1.8, "volume_Å3_per_atom": 11.08, "magnetic_order": "none", "covalent_groups_of_non_metals_per_formula_unit": {"C7H7Cl2NO2S": 1}, "dimensions_of_bonding": 0, "is_polar": false, "nearest_neighbours_Å": {"H–N": 1.02, "C–H": 1.08, "C–C": 1.38, "O–S": 1.43, "C–Cl": 1.73}, "neighbours": {"C1, C2 and C6": "1 H at 1.08 Å and 2 C at 1.38 to 1.39 Å (C–C–C 119 to 121°)", "C3 and C4": "2 C at 1.38 to 1.40 Å (119 to 120° apart) and 1 Cl at 1.73 Å", "C5": "2 C at 1.39 Å and 1 N at 1.40 Å", "C7": "3 H at 1.09 Å and 1 S at 1.76 Å", "H1, H2, H3, H4, H5 and H6": "1 C at 1.08 to 1.09 Å", "H7": "1 N at 1.02 Å, facing 1 O at 1.86 Å (N–H···O 175°)", "O1 and O2": "1 S at 1.43 to 1.45 Å", "N": "1 H at 1.02 Å, 1 C at 1.40 Å and 1 S at 1.63 Å (C–N–S 128°)", "S": "2 O at 1.43 and 1.45 Å (119° apart), 1 N at 1.63 Å and 1 C at 1.76 Å", "Cl1 and Cl2": "1 C at 1.73 Å"}, "lowest_mixture_of_other_formulas": [{"formula": "C", "share_of_atoms": 0.325}, {"formula": "NH4Cl", "space_group": "P-43m", "share_of_atoms": 0.3, "formation_energy_eV_per_atom": -0.706, "structure_is_from": "the Materials Project"}, {"formula": "(H3O)Cl", "space_group": "R3m", "share_of_atoms": 0.25, "formation_energy_eV_per_atom": -0.969, "structure_is_from": "the Materials Project"}, {"formula": "CO2", "space_group": "Pa-3", "share_of_atoms": 0.075, "formation_energy_eV_per_atom": -1.384, "structure_is_from": "the Materials Project"}, {"formula": "S", "share_of_atoms": 0.05}], "energy_above_that_mixture_meV_per_atom": 289}, "measured": ["Measured at 299 K: a = 5.192 Å, b = 8.452 Å, c = 11.031 Å, α = 79.72°, β = 89.72° and γ = 84.89° (Acta Crystallographica E, 2007; COD 2214153). The relaxed volume is 6.6% smaller. In the measured cell, the relaxed fractional coordinates put every atom but H within 0.16 Å of its measured place, and every H within 0.30 Å. A measured place of H is often rough, above all where it was found with X-rays, which hardly see H and put it too near the atom that it is bonded to.", "Measured: volume 11.86 Å³/atom (299 K, diffraction)."], "structure": {"cell": {"a": 5.089, "b": 8.243, "c": 10.827, "alpha": 79.57, "beta": 90.3, "gamma": 82.92}, "sites": [["C", "2i", 0.05, 0.269, 0.3448], ["C", "2i", 0.0617, 0.2836, 0.0875], ["C", "2i", 0.1002, 0.8186, 0.8412], ["C", "2i", 0.1049, 0.8252, 0.7115], ["C", "2i", 0.2163, 0.3686, 0.2727], ["C", "2i", 0.2211, 0.3764, 0.1432], ["C", "2i", 0.2469, 0.7814, 0.2674], ["H", "2i", 0.0465, 0.2622, 0.4455], ["H", "2i", 0.0705, 0.2878, -0.0128], ["H", "2i", 0.0998, 0.7531, 0.2036], ["H", "2i", 0.1609, 0.7905, 0.3581], ["H", "2i", 0.3271, 0.8955, 0.227], ["H", "2i", 0.3516, 0.4505, 0.0857], ["H", "2i", 0.3661, 0.4244, 0.4351], ["O", "2i", 0.3216, 0.3635, 0.6067], ["O", "2i", 0.371, 0.3891, 0.8304], ["N", "2i", 0.3828, 0.4481, 0.3396], ["S", "2i", 0.4883, 0.3811, 0.7111], ["Cl", "2i", 0.2836, 0.9403, 0.913], ["Cl", "2i", 0.2982, 0.9522, 0.6175]], "relaxed_in": "r²SCAN+rVV10", "before_relaxation": {"source": "a measured one from the Crystallography Open Database", "space_group": "P-1", "cell": {"a": 5.192, "b": 8.452, "c": 11.031, "alpha": 79.72, "beta": 89.72, "gamma": 84.89}, "sites": [["C", "2i", 0.0591, 0.2636, 0.3433], ["C", "2i", 0.0713, 0.2822, 0.0918], ["C", "2i", 0.0897, 0.8187, 0.8392], ["C", "2i", 0.0949, 0.8279, 0.7121], ["C", "2i", 0.2224, 0.3629, 0.274], ["C", "2i", 0.2285, 0.373, 0.1467], ["C", "2i", 0.2464, 0.7632, 0.2678], ["H", "2i", 0.0529, 0.2584, 0.4282], ["H", "2i", 0.0742, 0.2894, 0.0067], ["H", "2i", 0.1308, 0.7401, 0.2069], ["H", "2i", 0.1559, 0.7645, 0.3438], ["H", "2i", 0.3096, 0.8667, 0.2399], ["H", "2i", 0.3374, 0.4402, 0.0992], ["H", "2i", 0.395, 0.419, 0.4172], ["O", "2i", 0.3409, 0.3621, 0.6063], ["O", "2i", 0.3709, 0.3894, 0.8236], ["N", "2i", 0.3861, 0.4438, 0.3396], ["S", "2i", 0.493, 0.3857, 0.7086], ["Cl", "2i", 0.2769, 0.9358, 0.9104], ["Cl", "2i", 0.2903, 0.9544, 0.6209]]}}, "notes_on_the_results": {"notes": ["DFT reaches this structure both by itself and after a learned potential has taken the relaxation's first steps. No distortion of lower symmetry was looked for, except any that an order of spins or orbitals brings, so the crystal may be unstable against one.", "Its volume ends 7% smaller than in the measured structure from which it began. The calculation leaves out thermal and zero-point expansion.", "The strongest bonds, judged by their lengths, form separate C₇H₇O₂NSCl₂ groups, and the shortest contact between those is H–O at 1.86 Å. Between atoms other than H it is O–N at 2.88 Å.", "No moments survive from a start with parallel spins.", "The band gap is indirect, from a point near k = (0.36, −0.06, 0.26) to the zone-boundary point k = (0.5, 0.5, 0). The least direct gap lies at a point near k = (0.52, 0.29, −0.16). Here k is in the reciprocal axes of the conventional cell."]}, "run_times": {"relaxation_and_ground_state": ["The learned potential PET-MAD, first guess at the structure, which DFT may not use (40 atoms): 32 s on 4 vCPUs (Intel Xeon).", "r²SCAN+rVV10 single point, 2 runs (40 atoms, spin-polarised): 15 s (20 k-points) and 40 s (24 k-points) on 16 vCPUs (Intel Xeon).", "r²SCAN+rVV10 relaxation, 5 runs (40 atoms): from 5 s (24 k-points, 2 steps) to 34 s (20 k-points, 13 steps) on 16 vCPUs, summing to 64 s.", "r²SCAN+rVV10 single point with band energies, 3 runs (40 atoms, 24 k-points): from 7 s (bands at 52 k-points) to 13 s (bands at 30 k-points) on 16 vCPUs, summing to 31 s.", "Together these used 42 vCPU-minutes."]}}